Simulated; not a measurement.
{"formula": "BaUTe6", "space_group": "P2_1/c", "property": "band gap", "method": {"name": "HSE06, without phonons or spin–orbit coupling", "program": "dft", "known_error": "We have no test on such magnets, and in our tests on four magnetic dioxides of actinides HSE06 missed the measured gap by 0.3 eV on average."}, "notes": ["Whether the gap is direct is judged in the zone of the magnetic cell, which is twice as large as the crystal's primitive cell and folds its bands.", "Spin–orbit coupling, which is left out, splits a partly filled f shell, and may change this gap markedly.", "The remaining notes are on the crystal's structure and ground state.", "A partly filled 5f shell has several states in r²SCAN, and a calculation can end in one that is up to 0.1 eV per atom above the lowest, with another gap and another ranking of the magnetic orders.", "The ground state's moments on uranium are the spins alone, without the orbital moments that spin–orbit coupling brings. The real moments on uranium, and their order, may be quite different, or they may vanish.", "r²SCAN+rVV10 can choose the wrong magnetic order, or give one to a crystal that really has none."], "caution": "The crystal's structure or ground state is in some doubt; see the notes after the results.", "structure": {"cell": {"a": 8.932, "b": 15.152, "c": 8.129, "beta": 91.77}, "sites": [["Ba", "4e", 0.2385, 0.0912, 0.2704], ["U", "4e", 0.2734, 0.7486, 0.6154], ["Te", "4e", 0.0006, 0.7357, 0.8552], ["Te", "4e", 0.0264, 0.6006, 0.6126], ["Te", "4e", 0.1757, 0.5507, 0.1144], ["Te", "4e", 0.3897, 0.6023, 0.3663], ["Te", "4e", 0.3903, 0.1929, 0.8733], ["Te", "4e", 0.4232, 0.6133, 0.8734]], "relaxed_in": "r²SCAN+rVV10", "starting_structure": "a calculated one from the Materials Project"}, "values": {"band_gap_eV": 1.37, "gap_type": "direct", "least_direct_gap_eV": 1.37, "band_gap_with_spin_orbit_eV": null}, "ground_state": {"method": "r²SCAN+rVV10", "program": "dft", "energy_above_hull_meV_per_atom": 11, "band_gap_eV": 0.3, "band_gap_with_spin_orbit_eV": 0.29, "magnetic_order": "antiferromagnetic"}, "notes_on_the_results": {"notes": ["HSE06 with spin–orbit coupling isn't set up here for magnets. The change that the coupling makes in r²SCAN+rVV10 would leave a gap of 1.36 eV, but what it does to this partly filled shell there needn't hold in HSE06.", "The remaining notes are on the crystal's structure and ground state.", "The ground state's band edges weren't searched for again with spin–orbit coupling, so its gap with that may be too wide."]}, "run_times": {"this_property": ["HSE06 single point with band energies, 2 runs (64 atoms, 2 k-points, bands at 2 k-points, spin-polarised): 3.8 to 5.8 h each on 32 vCPUs (Intel Xeon).", "PBEsol+U single point, 2 runs (64 atoms, 2 k-points, spin-polarised): 1.7 to 5.5 min each on 16 vCPUs (AMD EPYC).", "PBEsol+U search for the lowest filling of the orbitals (64 atoms, 2 k-points, spin-polarised, light settings): 3.4 min on 16 vCPUs (AMD EPYC).", "Together these used 312 vCPU-hours."]}}